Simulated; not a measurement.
{"formula": "Zn2Fe3RhO8", "space_group": "R-3m", "property": "electric field gradients and quadrupole couplings", "method": {"name": "r²SCAN+U (U = 2.5 eV on Fe)", "program": "dft", "known_error": "In our tests on 74 crystals, none a known magnet or with a U, 83 quadrupole couplings lay typically 10% from the measured ones, but small ones can be far off, and in four salts with nearly degenerate d orbitals Fe's Mössbauer splittings were mostly 1.6 to 3 times too large."}, "notes": ["The gradients are for atoms at rest. Vzz is the tensor's principal value of largest size. A coupling is the size of eQVzz/h, for the isotope's tabulated quadrupole moment Q (Stone, IAEA, INDC(NDS)-0833, 2021). A site's number counts its element's sites in the structure's order.", "The gradients are those of the magnetic state, whose order, uneven filling of the orbitals or slight distortion can give a site a gradient or an asymmetry that the structure's symmetry forbids. Where it makes a site's atoms differ, the largest is given. An NQR line leaves out the hyperfine field of that order, which would split it.", "The remaining notes are on the crystal's structure and ground state.", "In our tests on oxides, the gap in r²SCAN with a U missed measured ones by 0.5 eV on average, and was about as often too wide as too narrow.", "r²SCAN+U can choose the wrong magnetic order, or give one to a crystal that really has none."], "caution": "Some of these results are doubtful; see the notes after them.", "structure": {"cell": {"a": 5.986, "c": 14.63}, "sites": [["Zn", "6c", 0, 0, 0.373], ["Fe", "9d", 0.5, 0, 0.5], ["Rh", "3a", 0, 0, 0], ["O", "6c", 0, 0, 0.2395], ["O", "18h", 0.155, 0.845, 0.0874]], "relaxed_in": "r²SCAN+U (U = 2.5 eV on Fe)", "starting_structure": "a guess, made by putting other elements into another crystal's structure, and relaxing or resizing it with learned potentials"}, "values": {"sites": {"Zn": {"Vzz_1e21_V_per_m2": -0.36, "asymmetry": 0.0, "Vzz_axis": "along c (towards a neighbouring O)", "isotope": "67Zn", "quadrupole_coupling_size_MHz": 1.07, "highest_NQR_line_MHz": 0.32}, "Fe": {"Vzz_1e21_V_per_m2": -1.16, "asymmetry": 0.86}, "Rh": {"Vzz_1e21_V_per_m2": 1.9, "asymmetry": 0.0}, "O1": {"Vzz_1e21_V_per_m2": 2.96, "asymmetry": 0.0, "isotope": "17O", "quadrupole_coupling_size_MHz": 1.83, "highest_NQR_line_MHz": 0.55}, "O2": {"Vzz_1e21_V_per_m2": 5.06, "asymmetry": 0.64, "isotope": "17O", "quadrupole_coupling_size_MHz": 3.13, "highest_NQR_line_MHz": 0.879}}}, "ground_state": {"method": "r²SCAN+U", "program": "dft", "energy_above_hull_meV_per_atom": 0, "magnetic_order": "antiferromagnetic"}, "notes_on_the_results": {"notes": ["Where the asymmetry is near 1, Vzz's sign and axis say little."]}, "run_times": {"this_property": ["r²SCAN+U single point with electric field gradients (28 atoms, 200 k-points, spin-polarised): 37 s on 16 vCPUs (AMD EPYC)."]}}